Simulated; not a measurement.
{"formula": "Ba2Mg5Ga3", "space_group": "Ibam", "property": "electric field gradients and quadrupole couplings", "method": {"name": "r²SCAN", "program": "dft", "known_error": "In our tests on 74 crystals, 83 quadrupole couplings of various elements lay typically 10% from the measured ones, and within 25% four times in five, though small ones can be far off."}, "notes": ["The gradients are for atoms at rest. Vzz is the tensor's principal value of largest size. A coupling is the size of eQVzz/h, for the isotope's tabulated quadrupole moment Q (Stone, IAEA, INDC(NDS)-0833, 2021). A site's number counts its element's sites in the structure's order."], "caution": "Some of these results are doubtful; see the notes after them.", "values": {"sites": {"Ba": {"Vzz_1e21_V_per_m2": 3.37, "asymmetry": 0.04, "isotope": "137Ba", "quadrupole_coupling_size_MHz": 19.2, "highest_NQR_line_MHz": 9.61}, "Mg1": {"Vzz_1e21_V_per_m2": -0.27, "asymmetry": 0.54, "isotope": "25Mg", "quadrupole_coupling_size_MHz": 1.29, "highest_NQR_line_MHz": 0.368}, "Mg2": {"Vzz_1e21_V_per_m2": -1.2, "asymmetry": 0.53, "isotope": "25Mg", "quadrupole_coupling_size_MHz": 5.79, "highest_NQR_line_MHz": 1.65}, "Mg3": {"Vzz_1e21_V_per_m2": -0.71, "asymmetry": 0.93, "isotope": "25Mg", "quadrupole_coupling_size_MHz": 3.41, "highest_NQR_line_MHz": 0.911}, "Ga1": {"Vzz_1e21_V_per_m2": -8.49, "asymmetry": 0.38, "Vzz_axis": "along a", "isotope": "69Ga", "quadrupole_coupling_size_MHz": 35.1, "highest_NQR_line_MHz": 18.0}, "Ga2": {"Vzz_1e21_V_per_m2": -1.72, "asymmetry": 0.79, "Vzz_axis": "along c", "isotope": "69Ga", "quadrupole_coupling_size_MHz": 7.11, "highest_NQR_line_MHz": 3.9}}}, "structure": {"cell": {"a": 11.689, "b": 13.757, "c": 6.811}, "sites": [["Ba", "8j", 0.2409, 0.3771, 0], ["Mg", "4a", 0, 0, 0.25], ["Mg", "8g", 0, 0.2309, 0.25], ["Mg", "8j", 0.1256, 0.6146, 0], ["Ga", "4b", 0.5, 0, 0.25], ["Ga", "8j", 0.137, 0.1231, 0]], "relaxed_in": "r²SCAN", "starting_structure": "a calculated one from the Alexandria database"}, "ground_state": {"method": "r²SCAN", "program": "dft", "energy_above_hull_meV_per_atom": 55, "magnetic_order": "none"}, "notes_on_the_results": {"notes": ["By Löwdin's projections, Ga1's p orbital along the axis of Vzz holds 1.15 electrons, and the two across it 0.93 each on average; Ga2's p orbital along the axis of Vzz holds 1.09 electrons, and the two across it 1.07 each on average. These counts move charge from anions to cations, so they compare only between sites with like neighbours, and to about 0.03 electron. In our tests such counts followed large changes of a gradient, but not always those of about 10%.", "At Ba, Mg1, Mg2 and Mg3, a coarser mesh of k-points may change the gradient by up to a quarter, or by 0.04 × 10²¹ V/m² where it is small.", "Where the asymmetry is near 1, Vzz's sign and axis say little."]}, "run_times": {"this_property": ["r²SCAN single point with electric field gradients, 2 runs (20 atoms): 22 s (192 k-points) and 28 s (360 k-points) on 16 vCPUs (Intel Xeon).", "r²SCAN single point (20 atoms, 192 k-points): 41 s on 16 vCPUs (Intel Xeon).", "Together these used 24 vCPU-minutes."]}}